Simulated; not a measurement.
{"step": "MoI4* + SiH3* → MoI3* + SiH3I*", "face": "Mo₃Si(110)", "about": "Part of a network of reactions for the thermal atomic layer deposition of Mo3Si on itself. The slab was cut from the crystal at rev-vdW-DF2's lattice (a = 4.891 Å), and is 6.7 Å thick, with its lowest 44% of atoms held and Si outermost. In rev-vdW-DF2 it had the lowest surface energy of 15 endings of 5 low-index faces that aren't polar, each in its smallest cell, at chemical potentials midway between those of the film's equilibria with its two neighbouring solids. In rev-vdW-DF2's tests of this slab with Cl, CO and an adatom, a finer k-mesh than the energies' moved an energy of adsorption by up to 0.008 eV (0.5%), a wider cell (where the site was the same) by 0.005 eV (0.3%), and more held layers by 0.05 eV (3.1%), where the percentages are of those energies' mean size.", "method": "Plane-wave PAW DFT in our DFT code. rev-vdW-DF2 made the structures and vibrations, from starts that learned potentials proposed, and r²SCAN+rVV10, optB88-vdW and RPBE are single points on those structures. optB88-vdW is close kin to rev-vdW-DF2, so their agreement shows little, and RPBE has no dispersion, so it binds large fragments too weakly. A star marks what is adsorbed. Each fragment is alone in its cell on a clean face, where a film that grows is crowded and rough. Energies are electronic, with no zero-point energy unless they say so. The slab is Mo48Si24, with its lowest 32 atoms held, in a cell of 1.35 nm² by 22.5 Å, with a dipole correction. Its k-mesh is 2×2 shifted for structures and 3×3 shifted for energies, which are extrapolated from a Gaussian smearing of 0.2 eV. Each energy had a search for lower electronic states. rev-vdW-DF2's also tested for a magnet, and the other methods have spin only where it found one. Wavenumbers are with the slab held still, so by the reduced mass the stretch of a bond to one of its atoms is too low, by up to about half where that atom is much the lighter. Reactants and products are each at their lowest found, and apart, from runs that aren't among those timed here. For a metal complex that any cycle doses, a whole silane, H2, O2, O3 and N2O, that is only among the forms in which it lands from the gas. Atoms count as bonded within 1.22 times the sum of their covalent radii plus 0.1 Å, and hollows of different stacking aren't told apart.", "search": "The learned potential PET-MAD began 18 scans and 40 guesses with the bonds half made, and refined the lowest, which it also tried at 24 other places. Another learned potential climbed from 32 copies of the lowest tops. DFT tried 1 of the lowest paths, and a lower one may exist. Moves between sites and conformers are taken to be faster than the step. One calculator jumped between all these structures, which is the likely cause of any warning on its trajectory's energy.", "known_errors": ["Against 15 barriers of small molecules on Ru, Rh, Ir and NiAl, derived from measurements (three are those of functionals that match molecular beams, one of them RPBE), the mean absolute error was 0.41 eV (46% of the mean size) in rev-vdW-DF2, 0.50 (55%) in r²SCAN+rVV10, 0.35 (39%) in optB88-vdW and 0.16 (18%) in RPBE. On average rev-vdW-DF2 put the 7 from the gas 0.56 eV (77%) too low, the 5 splittings on the surface 0.29 eV (31%) too low and the 3 recombinations 0.28 eV (22%) too high. In rev-vdW-DF2, 29 differences between them of over 0.2 eV (0.87 on average) were 58% off, and 86% had the right sign. So rev-vdW-DF2 missed our pass mark (0.2 eV and 25%, with differences under 50% off and 85% right in sign). RPBE met it. Trends between faces are barely tested. No measured case had a halogen, a precursor or a large ligand, or was on Mo or a silicide.", "In all 26 whole reactions that were checked against tabulated enthalpies (of metal halides, carbonyls and RuO₄), all four methods put the way from the gaseous precursor to the film too far uphill, by a mean 1.6 to 1.9 eV a molecule (47% to 57% of the mean size). Their spread doesn't show this error, and how it's shared among the steps is unknown.", "A random 162 steps were searched again on PET-MAD alone, about three times as hard and from another seed. In rev-vdW-DF2 its top was over 0.1 eV lower (about 14% of a typical barrier) in 24, and that much higher in 11. Only 10 of the lower ones were converged saddles that lead to the products, and those were at most 0.5 eV lower.", "As a test of the program alone, VASP made r²SCAN+rVV10 single points on the same structures for 1099 steps of smaller fragments without spin. Its barriers differed from our DFT code's by a mean 0.004 eV (0.6% of their mean size), and by at most 0.03."], "outcome": "On the lowest proposed path DFT couldn't converge this step's saddle, so the barrier is only an estimate, which may be too high or too low. The top is no stationary point: DFT relaxed it with its reacting coordinates held where PET-MAD's path was highest, and with springs on any other bond within the adsorbate that was about to part. Its distances from the slab were held too, as a first relaxation slid away from that point or was otherwise unsound. ", "reaction_energy_eV": {"rev-vdW-DF2": -0.64, "r²SCAN+rVV10": -0.63, "optB88-vdW": -0.6, "RPBE": -0.68, "range": "0.08 eV, 13% of their mean size (0.04 eV without RPBE)", "signs": "agree"}, "in_rev-vdW-DF2": {"apart": {"MoI4*": "Mo to 1 Mo and 1 Si; I to 1 Si (×2); I to 1 Mo (×2)", "SiH3*": "Si to 2 Mo and 2 Si; H to 1 Mo (×2)", "MoI3*": "Mo to 3 Mo and 2 Si; I to 1 Mo and 1 Si; I to 1 Mo (×2)", "SiH3I*": "Si to 2 Mo and 2 Si; H to 1 Mo (×2); I to 1 Si"}, "at_the_top": {"bonds_to_the_slab_Å": {"Mo1–Mo(s)": [2.5, 2.61], "Mo1–Si(s)": [2.62, 2.65], "I2–Si(s)": [2.76], "I2–Mo(s)": [2.93], "I3–Si(s)": [2.98], "I4–Si(s)": [2.87], "I5–Si(s)": [3.06], "Si6–Mo(s)": [2.52, 2.54], "Si6–Si(s)": [2.6, 2.71], "H8–Mo(s)": [1.82], "H9–Mo(s)": [1.81]}, "own_bonds_Å": {"Mo1–I2": 2.96, "Mo1–I3": 2.77, "Mo1–I5": 2.79, "I4–Si6": 2.78, "Si6–H7": 1.49, "Si6–H8": 1.69, "Si6–H9": 1.72}, "bader_charge_e": -0.89, "bader_charges_e": {"Mo1": 0.57, "I2": -0.29, "I3": -0.36, "I4": -0.36, "I5": -0.37, "Si6": 1.52, "H7": -0.61, "H8": -0.5, "H9": -0.48}, "work_function_eV": {"clean": 4.7, "with_it": 4.98}, "d_band_centre_of_the_bonded_atoms_when_clean_eV": -0.28, "largest_move_of_a_slab_atom_Å": 0.17}}, "notes_on_the_results": {"doubts": ["The minimum just before the top, with the reactants side by side, lies 0.10 eV below them apart, so the barrier from there is that much higher."]}, "run_times": ["a search for a fragment's poses with the learned potential PET-MAD (77 atoms): 447 s on 16 vCPUs (AMD EPYC).", "a search for a step's saddles with the learned potential PET-MAD (81 atoms): 2,016 s on 16 vCPUs (AMD EPYC).", "rev-vdW-DF2 search for a saddle and its ends in our DFT code, with the learned potential PET-MAD choosing the steps, 2 runs (81 atoms): 739 to 3,291 s each on 16 vCPUs (AMD EPYC).", "rev-vdW-DF2 relaxation of a slab in our DFT code (72 atoms): 31 s on 16 vCPUs (AMD EPYC).", "rev-vdW-DF2 single point on a slab in our DFT code, with a search for lower electronic states, 3 runs (72 to 81 atoms): 19 to 546 s each on 16 vCPUs (AMD EPYC).", "r²SCAN+rVV10 single point on a slab in our DFT code, with a search for lower electronic states, 2 runs (72 to 81 atoms): 95 to 222 s each on 16 vCPUs (AMD EPYC).", "optB88-vdW single point on a slab in our DFT code, with a search for lower electronic states, 2 runs (72 to 81 atoms): 30 to 82 s each on 16 vCPUs (AMD EPYC).", "RPBE single point on a slab in our DFT code, with a search for lower electronic states, 2 runs (72 to 81 atoms): 39 to 56 s each on 16 vCPUs (AMD EPYC).", "searches for saddles and their ends with a learned potential, and not DFT (81 atoms): 27 s on one shared H100.", "rev-vdW-DF2 relaxation of a held top in our DFT code, with the learned potential PET-MAD choosing the steps (81 atoms): 102 s on 16 vCPUs (AMD EPYC).", "rev-vdW-DF2 force constants of an adsorbate by finite differences in our DFT code, 2 runs (81 atoms): 377 to 526 s each on 16 vCPUs (AMD EPYC)."]}